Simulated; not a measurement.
{"formula": "HgAuI3", "space_group": "P-1", "property": "relaxed structure and formation energy", "method": {"name": "r²SCAN+rVV10", "program": "our DFT code", "known_error": "On crystals of molecules or chains in our tests, it missed measured formation enthalpies by 0.07 eV per atom and volumes by 3% on average. Its competing phases and elements may have used any of our builds. Put on one zero, their energies agreed within 0.13 meV per atom in nine of ten, but about one magnetic run in fifty ended in another state."}, "notes": ["The values with spin–orbit coupling rest on a further run, with no atom moved. All the others leave it out. In our tests on six compounds, our DFT code and VASP differed by 0.01 eV per atom on average in the coupling's effect on the formation energy.", "The hull is built from a list of measured and predicted phases of these elements, in the same method. Most of those were relaxed by a learned potential and then loosely by DFT, which in a few left the potential's cell as it was.", "In our tests the cohesive energies of 22 transition metals missed by 0.4 eV per atom on average, and a compound carries its elements' errors in proportion.", "A label such as I1 counts that element's sites, in the structure's order.", "Our list of phases has no other structure of this formula, so none was compared.", "In our tests on compounds of Rh, Ir, Pd, Pt or Au with oxygen or a halogen, the gap in r²SCAN+rVV10 was typically 30 to 50% narrower than HSE06's, which may itself be too wide.", "With spin–orbit coupling a gap in r²SCAN+rVV10 is usually too narrow, so it needn't be nearer the real one than the gap without."], "caution": "Some of these results are doubtful; see the notes after them.", "values": {"formation_energy_eV_per_atom": -0.165, "energy_above_hull_meV_per_atom": 47, "cohesive_energy_eV_per_atom": 1.95, "band_gap_eV": 1.66, "gap_is_direct": false, "least_direct_gap_eV": 1.8, "density_g_per_cm3": 7.03, "volume_Å3_per_atom": 36.77, "magnetic_order": "none", "formation_energy_with_spin_orbit_eV_per_atom": -0.145, "band_gap_with_spin_orbit_eV": 1.43, "least_direct_gap_with_spin_orbit_eV": 1.6, "dimensions_of_bonding": 1, "is_polar": false, "nearest_neighbours_Å": {"Au–I": 2.57, "Hg–I": 2.76}, "neighbours": {"Hg": "4 I at 2.76 to 2.97 Å [HgI₄, with angles of 90 to 138°]", "Au": "3 I (1 at 2.57, 1 at 2.58 and 1 at 3.51 Å, the nearest two 175° apart) [AuI₃, flat, with angles of 91, 93 and 175°; 2 more I at 3.68 to 3.69 Å]", "I1": "2 Au at 2.58 and 3.51 Å and 1 Hg at 2.81 Å", "I2": "2 Hg at 2.76 and 2.97 Å (100° apart)", "I3": "1 Au at 2.57 Å and 1 Hg at 2.86 Å (Au–I–Hg 96°)"}, "lowest_mixture_of_other_formulas": [{"formula": "HgI2", "space_group": "Cmc2_1", "share_of_atoms": 0.6, "formation_energy_eV_per_atom": -0.332, "structure_is_from": "the Materials Project"}, {"formula": "AuI3", "space_group": "P2_1/c", "share_of_atoms": 0.267, "formation_energy_eV_per_atom": -0.049, "structure_is_by_analogy": true}, {"formula": "Au", "share_of_atoms": 0.133}], "energy_above_that_mixture_meV_per_atom": 47}, "structure": {"cell": {"a": 4.386, "b": 8.127, "c": 10.731, "alpha": 77.29, "beta": 87.58, "gamma": 80.29}, "sites": [["Hg", "2i", 0.3165, 0.3115, 0.3335], ["Au", "2i", 0.2671, 0.7536, -0.0007], ["I", "2i", 0.0539, 0.409, 0.8229], ["I", "2i", 0.2153, 0.7455, 0.4908], ["I", "2i", 0.4526, 0.0616, 0.1801]], "relaxed_in": "r²SCAN+rVV10", "before_relaxation": {"source": "a calculated one from the Alexandria database", "space_group": "P-1", "cell": {"a": 4.637, "b": 9.025, "c": 11.786, "alpha": 73.6, "beta": 78.99, "gamma": 75.95}, "sites": [["Hg", "2i", 0.2333, 0.3163, 0.3146], ["Au", "2i", 0.3523, 0.7492, 0.0321], ["I", "2i", 0.0013, 0.3562, 0.7799], ["I", "2i", 0.3243, 0.7616, 0.5319], ["I", "2i", 0.3266, 0.1158, 0.1556]]}}, "notes_on_the_results": {"notes": ["DFT reaches this structure both by itself and after a learned potential has taken the relaxation's first steps. No distortion of lower symmetry was looked for, except any that an order of spins or orbitals brings, so the crystal may be unstable against one.", "The crystal's relaxation moved far from the starting structure.", "Through its 4 I, Hg shares corners with 2 Hg (Hg–I–Hg 100°) and 3 Au. Through its 3 I, Au shares corners with 3 Hg and 2 Au (Au–I–Au 91°).", "The strongest bonds, judged by their lengths, form chains, and the shortest contact between those is Au–I at 3.69 Å.", "The formation energy is relative to solid Hg, fcc Au and solid I₂.", "No moments survive from a start with parallel spins.", "The band gap is indirect, from a point near k = (−0.03, 0.14, 0.48) to Γ. At their nearest, the two edges' k-points lie 0.29 Å⁻¹ apart. The least direct gap lies at Γ. Here k is in the reciprocal axes of the conventional cell."]}, "run_times": {"relaxation_and_ground_state": ["The learned potential PET-MAD, first guess at the structure, which DFT may not use (10 atoms): 10 s on 4 vCPUs (AMD EPYC).", "Our DFT code, r²SCAN+rVV10 single point, 2 runs (10 atoms, spin-polarised): 8 s (30 k-points) and 12 s (24 k-points) on 16 vCPUs (Intel Xeon).", "Our DFT code, r²SCAN+rVV10 single point (10 atoms, 20 k-points): 12 s on 4 vCPUs (Intel Xeon).", "Our DFT code, r²SCAN+rVV10 relaxation, 6 runs (10 atoms): from 9 s (16 k-points, 11 steps) to 45 s (30 k-points, 16 steps) on 16 vCPUs, summing to 2.0 min.", "Our DFT code, r²SCAN+rVV10 single point with band energies, 2 runs (10 atoms, 30 k-points): 8 s (bands at 31 k-points) and 20 s (bands at 124 k-points) on 16 vCPUs (Intel Xeon).", "Our DFT code, r²SCAN+rVV10 single point with band energies, 2 runs (10 atoms, 30 k-points, bands at 15 k-points): 15 to 17 s each on 4 vCPUs (Intel Xeon).", "Our DFT code, r²SCAN+rVV10+SOC single point with band energies, 2 runs (10 atoms, 20 k-points): 19 s (bands at 14 k-points) and 25 s (with a search for the band edges over many further k-points) on 16 vCPUs (Intel Xeon).", "Together these used 61 vCPU-minutes."]}}